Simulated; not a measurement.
{"formula": "Cu3B2P2O9(HPO4)(OH)2", "space_group": "Cc", "property": "refractive index and optical absorption", "method": {"name": "r²SCAN by independent particles, moved to HSE06's gap, without excitons, local fields, phonons or spin–orbit coupling", "program": "dft", "known_error": "We have no test on magnets, and in our tests on 54 other crystals with direct gaps over 1.2 eV, it missed the refractive index measured below the gap by 3% on average."}, "notes": ["The onsets share the error of HSE06's gap. In our tests on nine magnetic oxides of copper, HSE06's gap was always wider than the measured one, by 1.4 eV on average.", "Coordinates of k are in the reciprocal axes of the conventional cell.", "The remaining notes are on the crystal's structure and ground state.", "r²SCAN can choose the wrong magnetic order, or give one to a crystal that really has none."], "caution": "Some of these results are doubtful; see the notes after them.", "structure": {"cell": {"a": 6.19, "b": 13.598, "c": 11.997, "beta": 97.76}, "sites": [["Cu", "4a", 0, 0.0408, 0], ["Cu", "4a", 0.1631, 0.4335, 0.7981], ["Cu", "4a", 0.3291, 0.0763, 0.6811], ["H", "4a", 0.0687, 0.2903, 0.4052], ["H", "4a", 0.2289, 0.2551, 0.6317], ["H", "4a", 0.2716, 0.2837, 0.9115], ["B", "4a", 0.0354, 0.2343, 0.1006], ["B", "4a", 0.4623, 0.2567, 0.3828], ["P", "4a", 0.0157, 0.4101, 0.5182], ["P", "4a", 0.159, 0.112, 0.2928], ["P", "4a", 0.3399, 0.3747, 0.1879], ["O", "4a", 0.0114, 0.0704, 0.6312], ["O", "4a", 0.0658, 0.146, 0.1741], ["O", "4a", 0.093, 0.3578, 0.6274], ["O", "4a", 0.1358, 0.3138, 0.8783], ["O", "4a", 0.1528, 0.4413, 0.2162], ["O", "4a", 0.1929, 0.4739, 0.4754], ["O", "4a", 0.235, 0.2932, 0.1102], ["O", "4a", 0.25, 0.2028, 0.3634], ["O", "4a", 0.312, 0.0267, 0.0231], ["O", "4a", 0.3421, 0.038, 0.2829], ["O", "4a", 0.3538, 0.2083, 0.6315], ["O", "4a", 0.4448, 0.1701, 0.9219], ["O", "4a", 0.4677, 0.3333, 0.2962], ["O", "4a", 0.4789, 0.4342, 0.8497], ["O", "4a", 0.4865, 0.3083, 0.4888]], "relaxed_in": "r²SCAN", "starting_structure": "a calculated one from the Materials Cloud three-dimensional crystals database, as copied in the data set Massive Atomic Diversity"}, "values": {"refractive_index_at_long_wavelengths": 1.68, "electronic_permittivity": 2.83, "refractive_index_at_589_nm": 1.7, "refractive_index_at_589_nm_by_polarisation": {"along c": 1.64, "along b": 1.7, "perpendicular to the bc plane": 1.77}, "birefringence_at_long_wavelengths": 0.11, "birefringence_at_589_nm": 0.128, "abbe_number": 38, "onset_of_direct_absorption_at_1_per_μm_eV": 3.77, "onset_above_band_gap_eV": 0.06, "onset_of_direct_absorption_at_10_per_μm_eV": 4.58, "direct_absorption_at_589_nm_per_μm": 0, "efficiency_of_an_ideal_solar_cell_0.5_μm_thick_by_direct_absorption_percent": 0.3}, "ground_state": {"method": "r²SCAN", "program": "dft", "energy_above_hull_meV_per_atom": 10, "magnetic_order": "ferrimagnetic", "kind_of_order_is_decided_in_this_method": false}, "notes_on_the_results": {"notes": ["Every transition is moved up by 2.63 eV, which makes the least direct gap 3.77 eV, as in HSE06. The band gap in HSE06 is 3.71 eV, and without a phonon or the flip of a spin nothing is absorbed between the two.", "The transition across r²SCAN's least direct gap, at the zone-boundary point k = (0, 1, 0), is weak: its Kane energy 2|p|²/m is 0.02 eV, as a mean over polarisations. Several states lie at each end, and the Kane energy is summed over those at one end. No transition at that point up to 3.0 eV higher has a mean Kane energy of 1 eV.", "The polarisations' onsets lie close together: their spread, from where one reaches 1 per μm to where all do, is 0.03 eV.", "Up to 11 eV, the mean ε₂, smoothed by 0.1 eV, has peaks of 0.79 at 4.7 eV, 0.75 at 5.9 eV and 0.78 at 6.9 eV.", "The shift exceeds the gap that it corrects, so the strength of the absorption near the edge is uncertain. Where that absorption is strong, the index is uncertain too, even at long wavelengths. In a magnet one shift for all transitions is crude, and those within an ion's own shell, which colour many such crystals, are missing. Local fields, which are strong in a molecule or a molecular ion, would lower the index most along its bonds, and can halve the birefringence.", "The remaining notes are on the crystal's structure and ground state.", "The magnetic order is undecided, since the lowest states are too close to rank with confidence.", "Without a U, the gap in r²SCAN of a compound with moments on an open d shell can be several times too narrow."]}, "run_times": {"this_property": ["HSE06 single point with band energies (52 atoms, 24 k-points, bands at 6 k-points, spin-polarised): 2.5 min on 32 vCPUs (AMD EPYC).", "r²SCAN single point with independent-particle optics (52 atoms, 80 k-points, 40-point k-mesh for the optics, 295 bands, k·p interpolation between the k-points, spin-polarised): 3.1 min on 16 vCPUs (AMD EPYC).", "r²SCAN single point with independent-particle optics (52 atoms, 80 k-points, 1 k-point for the optics, 62 empty bands, spin-polarised): 3.6 min on 16 vCPUs (AMD EPYC).", "Together these used 3.1 vCPU-hours."]}}